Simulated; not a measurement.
{"formula": "In12Ga4Ir2O15", "space_group": "Pnn2", "property": "point defect", "of": {"defect": "O vacancy", "site": ["O", "4c", 0.2037, 0.5647, 0.2314]}, "method": {"name": "DD-RSH-CAM supercell at one k-point, with the atoms held where r²SCAN left them after a search in PBEsol, and corrected for its size", "program": "VASP 6.6.1, with our DFT code for the band gap and the permittivities, and pydefect 0.10.1 for the correction", "known_error": "Seven anion vacancies' levels were 0.2 eV from measured ones on average."}, "notes": ["The remaining notes are on the crystal's structure and ground state.", "The gap of an oxide of Zn, Cd, In or tetravalent Sn in r²SCAN is often half the real one."], "caution": "Some of these results are doubtful; see the notes after them.", "structure": {"cell": {"a": 6.834, "b": 19.623, "c": 7.488}, "sites": [["In", "2a", 0, 0, 0], ["In", "2b", 0, 0.5, 0.4584], ["In", "4c", 0.0248, 0.1341, 0.2451], ["In", "4c", 0.0246, 0.3783, 0.7654], ["In", "4c", 0.0363, 0.1264, 0.7491], ["In", "4c", 0.0424, 0.3684, 0.2227], ["In", "4c", 0.2329, 0.7569, 0.9957], ["Ga", "4c", 0.224, 0.751, 0.4931], ["Ga", "4c", 0.2434, 0.5142, 1.0191], ["Ir", "4c", 0.2315, 0.8922, 0.9971], ["O", "2a", 0, 0, 0.5779], ["O", "4c", 0.0042, 0.8108, 0.5001], ["O", "4c", 0.0421, 0.3011, 0.9892], ["O", "4c", 0.1126, 0.4349, 0.9991], ["O", "4c", 0.2037, 0.5647, 0.2314], ["O", "4c", 0.2222, 0.7046, 0.2784], ["O", "4c", 0.2295, 0.7049, 0.7072], ["O", "4c", 0.2451, 0.5716, 0.8237]], "relaxed_in": "r²SCAN", "starting_structure": "a calculated one from the Materials Project"}, "values": {"host_band_gap_eV": 2.66, "stable_charges": [2, 0], "further_charges_may_be_stable": true, "transition_levels": [{"charges": "+2/0", "above_valence_band_eV": 1.61, "below_conduction_band_eV": 1.05}]}, "ground_state": {"method": "r²SCAN", "program": "our DFT code", "energy_above_hull_meV_per_atom": 0, "magnetic_order": "none"}, "notes_on_the_results": {"notes": ["By its imaginary polar vibration the perfect crystal would distort at 0 K, and these numbers are for the undistorted form.", "Charges from +2 to −2 were calculated, in a supercell of 132 atoms whose images lie 10.1 Å apart. There, at one mean-value k-point, away from Γ, VASP relaxed 15 defect structures with PBEsol, and then, with r²SCAN, the best at each charge that the defect held. A relaxation stops, often at its first step in the second functional, once it is predicted to gain under 4 meV more in the first or 8 meV in the second, and that gain is counted. One that runs out of steps may have up to 50 meV left. The size correction (after Kumagai and Oba) uses a static permittivity taken as 22 to 46 by axis. In our DFT code's perturbation theory with r²SCAN a polar vibration is imaginary, at 144i cm⁻¹, so the crystal has no static permittivity of its own, and that vibration is taken as real and very soft. Of two sites it is on the one that is lowest at a charge of +2, by 0.63 eV in PBEsol. Its other charges were started only there, and on another site its levels may differ. Of the eight sites that O has, only three were calculated.", "VASP then ran DD-RSH-CAM on five of the defect's structures and on the perfect cell, with the atoms held. Those are the states that were stable in r²SCAN or might become so, and the hybrid hasn't tested any other charge. The valence-band top is the perfect cell's highest level, moved by r²SCAN's step from its k-point to the true top, and the gap of 2.7 eV is DD-RSH-CAM's by our DFT code. These values leave out spin–orbit coupling, which hardly changes the ground state's gap. DD-RSH-CAM's share of exact exchange falls from 100% at short range to 15% at long range, which is the inverse of the crystal's electronic permittivity, and is half way between at 0.4 Å. Where a band edge is made of d levels whose shell isn't full, DD-RSH-CAM's gap can be far too wide: by 1 to 3 eV in the monoxides from MnO to NiO (Liu et al., 2020, J. Phys.: Condens. Matter 32, 015502). In our tests it is 0.7 eV too wide in TiO₂, whose shell is empty, and in LiCoO₂, whose cobalt has no moment, it is 6.5 eV where HSE06 gives 4.2.", "As the Fermi level rises through the gap, the defect's charge goes from +2 to 0. (+2/0) lies 1.61 eV above the valence-band top and 1.05 eV below the conduction-band bottom. It takes more than one electron at once, but there the charge +1 lies 0.08 eV higher, so near that a negative U isn't shown. No negative state was found to be stable in the gap (though −1 misses by under 0.01 eV).", "Counting from the valence-band top, the study from r²SCAN's energies, in HSE06's gap of 2.4 eV, has (+2/0) at 1.45 eV. That puts (+2/0) 0.94 eV below HSE06's conduction-band bottom.", "At a charge of +2, its nearest Ga (at first 1.89 Å away) moves about 0.4 Å outwards, and its 2 nearest In (at first 2.14 Å away) move about 0.15 Å outwards. At a charge of 0, its nearest Ga (at first 1.89 Å away) moves about 0.05 Å outwards, and its 2 nearest In (at first 2.14 Å away) move about 0.25 Å inwards."]}, "run_times": {"this_property": ["Our DFT code, r²SCAN DFPT permittivity and Born charges with their ground state (66 atoms, 18 k-points, further k-points of its own for the field's response): 16 min on 16 vCPUs (Intel Xeon).", "Our DFT code, RPA@r²SCAN dielectric matrix at one q-point with its ground state (66 atoms, 2 k-points, 4,189 empty bands, 100 eV screening cutoff): 18 min on 16 vCPUs (Intel Xeon).", "Our DFT code, DD-RSH-CAM single point (66 atoms, 9 k-points): 11 min on 32 vCPUs (Intel Xeon).", "Our DFT code, DD-RSH-CAM's screened stand-in single point with band energies (66 atoms, 9 k-points, bands at 2 k-points): 11 min on 32 vCPUs (Intel Xeon).", "Our DFT code, r²SCAN single point (66 atoms, 12 k-points): 16 s on 16 vCPUs (AMD EPYC).", "Our DFT code, HSE06 single point with band energies (66 atoms, 9 k-points, bands at 2 k-points): 9.2 min on 32 vCPUs (AMD EPYC).", "Our DFT code, r²SCAN single point with band energies (66 atoms, 18 k-points, bands at 4 k-points): 41 s on 16 vCPUs (Intel Xeon).", "Our DFT code, r²SCAN DFPT Γ-point phonons, permittivity and Born charges with their ground state (66 atoms, 18 k-points, further k-points of its own for the field's response): 26 min on 16 vCPUs (AMD EPYC).", "pydefect, finite-size charge corrections, 20 runs: 2 to 3 s each on 4 vCPUs (AMD EPYC), summing to 56 s.", "Its runs, timed or not, include those on the perfect crystal, and the semilocal search for the defect's structures."]}}